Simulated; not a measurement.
{"formula": "Ba2MnTaO6", "space_group": "C2/c", "property": "effective masses", "method": {"name": "r²SCAN+U without spin–orbit coupling or phonons, as the bare bands' conductivity masses, averaged over each edge's carriers at 300 K", "program": "The DFT code and BoltzTraP2 26.3.1", "known_error": "We have no test on magnets, whose masses depend strongly on the functional and the U."}, "notes": ["A carrier's mass is the harmonic mean over directions.", "The distance to the next band is the least at one k-point, among the states within 0.1 eV of the edge.", "The moments are held in their order, which a real crystal may have lost at 300 K. Another order, even of nearly the same energy, can halve or double a heavy mass.", "These masses can depend strongly on the U, and with the same U two codes differed by a quarter in one of our tests. Real carriers in such a crystal may hop as small polarons, which are left out.", "The remaining notes are on the crystal's structure and ground state.", "In our tests on oxides, the gap in r²SCAN with a U missed measured ones by 0.5 eV on average, and was about as often too wide as too narrow.", "r²SCAN+U can choose the wrong magnetic order, or give one to a crystal that really has none."], "caution": "Some of these results are doubtful; see the notes after them.", "structure": {"cell": {"a": 9.826, "b": 5.825, "c": 9.851, "beta": 107.7}, "sites": [["Ba", "8f", 0.1249, 0.2402, 0.6254], ["Mn", "4c", 0.25, 0.25, 0], ["Ta", "4e", 0, 0.2641, 0.25], ["O", "8f", 0.1187, 0.0352, 0.3702], ["O", "8f", 0.1259, 0.4798, 0.8723], ["O", "8f", 0.1262, 0.2676, 0.1236]], "relaxed_in": "r²SCAN+U (U = 1.7 eV on Mn)", "starting_structure": "a calculated one from the Alexandria database"}, "values": {"electron_mass_mₑ": 0.99, "electron_masses_by_direction_mₑ": {"along [10−1]": 0.37, "along [101]": 6.2, "along b": 6.4}, "electron_density_of_states_mass_mₑ": 3.6, "effective_density_of_conduction_states_at_300_K_per_cm3": 1.7e+20, "distance_to_the_next_conduction_band_of_its_spin_eV": 0.41, "hole_mass_mₑ": 1.2, "hole_masses_by_direction_mₑ": {"along b": 1.1, "at 5° from [101]": 1.1, "at 5° from [10−1]": 1.5}, "hole_density_of_states_mass_mₑ": 1.3, "effective_density_of_valence_states_at_300_K_per_cm3": 3.9e+19, "distance_to_the_next_valence_band_of_its_spin_eV": 0.61}, "ground_state": {"method": "r²SCAN+U", "program": "dft", "energy_above_hull_meV_per_atom": 4, "magnetic_order": "antiferromagnetic"}, "notes_on_the_results": {"notes": ["The gap of these bands, 1.18 eV, is well under HSE06's, 2.67, but HSE06 can overstate the gaps of such compounds, so either may be the nearer.", "The magnetic cell is twice as large as the crystal's primitive cell. That folds the bands, so the next band can be the same one, brought from another wavevector."]}, "run_times": {"this_property": ["r²SCAN+U single point with band energies, 9 runs (40 atoms, 96 k-points, spin-polarised): from 26 s (bands at 1 k-point) to 3.0 min (bands at 160 k-points) on 16 vCPUs (AMD EPYC), summing to 16 min.", "BoltzTraP2, band interpolation and Boltzmann transport (40 atoms, 8 bands, 563 irreducible k-points): 15 s on 4 vCPUs (AMD EPYC).", "Together these used 4.2 vCPU-hours."]}}